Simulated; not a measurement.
{"material": "amorphous Si₇₁Li₂₉ oxide", "family": "silicate glasses and oxynitrides", "design": {"base": "Si", "second": "Li", "second_percent": 29, "third": null, "third_percent": 0, "fourth": null, "fourth_percent": 0, "nitrogen": 0}, "nominal_atomic_percent": {"Li": 11.31, "O": 61.01, "Si": 27.68}, "method": "One cell of this glass, which learned potentials quenched from the melt and DFT then relaxed. One cell's values scatter about the glass's. Springs kept the hot anions from pairing. So fast a quench leaves more disorder than a real glass has, and the composition may really crystallise or unmix. VASP then calculated the cells in r²SCAN+rVV10 at one k-point, without spin. A cell counts as relaxed if no force is over 0.15 eV/Å. A learned potential proposes how the ions follow a strain or a field, and directions in which it slides are pinned. That can leave one cell's modulus a fifth too high. The moduli are Voigt's averages, an upper bound. Neighbours are counted within 1.32 times the cation's usual distance to its three nearest anions, and their means are over the cations. The mean bond length averages each kind of bond's median. The formation energy is from the elements' crystals and molecules, whose runs had their own cutoff and k-meshes, with no correction. The electrons' responses are plain r²SCAN's. The spectrum is of independent electrons on a finer mesh, with the empty bands raised by HSE06's shift. Tauc's line is fitted where α is 30,000 to 200,000 per cm, and no gap is given where it ends well below the cells' lowest transitions. The index is at 633 nm, from ε∞ in a finite field, with that spectrum's dispersion.", "check_against_measurements": {"summary": "Against measurements on dense films and bulk glasses of oxides and oxynitrides, this method's mean error, and its root-mean-square error in a change, were: density 1% low and 5% (45 cases); Young's modulus 18% low and 21% (29 cases); index 1% high and 3% (34 cases); dielectric constant κ 3% low and 37% (76 cases); Tauc gap 13% low and 23% (31 cases, and 1 with no value). Over amorphous materials of all sorts, they were 1% high and 2% for 50 bond lengths, and 1% high and 13% for 53 coordination numbers. No formation energy or thermal conductivity was compared.", "properties": {"density": {"bar": "met", "least_change_taken_as_resolved": "12%"}, "Young's modulus": {"bar": "missed, with an error in a change of 21% (23% among films), against a bar of 11% and 64% for predicting no change", "least_change_taken_as_resolved": "26%"}, "refractive index": {"bar": "missed, with an error in a change of 4.1% among films, against a bar of 3.5% and 19% for predicting no change", "least_change_taken_as_resolved": "7%"}, "dielectric constant κ": {"bar": "missed, with an error in a change of 37% (45% among films), against a bar of 15% and 90% for predicting no change", "least_change_taken_as_resolved": "57%"}, "Tauc gap": {"bar": "missed, with an error in a change of 23%, against a bar of 9% and 39% for predicting no change", "least_change_taken_as_resolved": "26%"}, "mean bond length": {"bar": "missed, with an error in a change of 2.7% among films, against a bar of 2% and 22% for predicting no change", "least_change_taken_as_resolved": "4%"}, "mean coordination number": {"bar": "missed, with an error in a change of 13% (15% among films), against a bar of 10% and 69% for predicting no change", "least_change_taken_as_resolved": "17%"}}}, "atoms_in_the_cell": {"Li": 12, "O": 62, "Si": 28}, "density_g_per_cm3": 2.485, "youngs_modulus_gpa": 75.816, "mean_coordination": 4.075, "mean_bond_length_angstrom": 1.751, "formation_energy_ev_per_atom": -2.875, "static_dielectric_constant": 5.904, "refractive_index": 1.543, "tauc_gap_ev": 7.19, "bulk_modulus_gpa": 43.244, "shear_modulus_gpa": 31.386, "electronic_dielectric_constant": 2.353, "hse06_gap_between_levels_at_gamma_ev": 6.2, "failures": [], "structure_from_the_learned_potential": {"cubic_cell_side_angstrom": 10.809, "positions_angstrom": {"Li": [[0.43, 6.226, 7.869], [0.973, 9.061, 3.013], [0.237, 3.649, 2.318], [6.68, 6.986, 1.012], [4.733, 1.032, 10.159], [2.993, 3.388, 9.939], [3.874, 7.418, 2.282], [4.232, 5.812, 9.986], [1.574, 7.659, 5.096], [3.085, 2.114, 1.777], [7.59, 1.285, 8.351], [6.141, 3.607, 9.72]], "O": [[4.767, 5.119, 2.702], [6.801, 7.991, 7.735], [0.534, 0.693, 0.412], [7.322, 9.037, 3.79], [7.498, 5.552, 8.561], [3.08, 5.181, 6.646], [8.07, 10.139, 8.41], [5.361, 8.376, 1.672], [0.364, 6.956, 10.229], [0.035, 2.388, 9.372], [9.178, 7.167, 4.165], [7.455, 1.878, 1.545], [2.925, 9.99, 6.616], [0.465, 9.429, 7.366], [0.064, 7.595, 1.789], [0.288, 5.536, 3.554], [0.272, 6.535, 6.016], [9.55, 8.855, 10.375], [8.453, 7.818, 1.646], [2.24, 5.105, 9.563], [9.879, 4.718, 8.66], [0.385, 9.151, 4.736], [5.731, 1.971, 8.656], [1.673, 2.526, 2.854], [3.28, 2.82, 7.883], [4.608, 4.099, 0.094], [2.273, 9.732, 0.326], [8.888, 3.919, 2.707], [9.211, 4.76, 5.186], [9.58, 0.116, 5.95], [6.767, 4.129, 4.262], [8.935, 0.706, 10.215], [5.06, 6.092, 7.892], [0.369, 1.932, 5.092], [9.039, 8.56, 6.48], [4.767, 9.837, 4.737], [6.841, 4.339, 1.452], [7.106, 9.662, 10.789], [5.343, 3.742, 6.7], [3.025, 1.561, 10.798], [2.558, 8.532, 8.734], [5.171, 5.95, 5.21], [3.013, 7.21, 0.107], [8.927, 6.14, 10.775], [6.912, 10.146, 6.091], [5.916, 6.898, 10.143], [2.196, 7.406, 3.217], [8.073, 3.686, 10.323], [5.393, 0.243, 1.199], [4.631, 1.168, 6.308], [0.905, 3.778, 7.244], [1.89, 0.226, 8.88], [2.615, 3.08, 5.324], [6.826, 6.578, 3.23], [6.413, 0.66, 3.662], [8.563, 2.269, 4.766], [4.592, 9.435, 10.153], [9.791, 2.734, 0.944], [1.516, 5.473, 1.323], [2.707, 0.671, 4.46], [5.014, 2.539, 2.235], [9.478, 2.411, 7.184]], "Si": [[8.611, 5.066, 9.627], [4.805, 2.356, 7.4], [1.963, 0.414, 10.511], [10.162, 6.049, 4.833], [6.359, 6.732, 8.651], [6.107, 1.301, 2.212], [1.701, 6.131, 10.622], [2.425, 3.713, 6.782], [8.456, 9.965, 10.004], [6.374, 10.093, 4.546], [4.7, 5.242, 6.581], [8.02, 7.69, 3.193], [10.468, 3.308, 8.117], [9.73, 1.68, 5.715], [10.189, 1.642, 10.657], [1.079, 6.514, 2.518], [3.752, 0.034, 5.524], [5.259, 4.04, 1.543], [5.901, 5.438, 3.858], [9.813, 7.484, 0.485], [5.634, 9.504, 0.63], [3.141, 8.686, 10.245], [1.939, 9.77, 7.874], [7.707, 9.175, 7.132], [10.338, 9.463, 6.013], [8.206, 3.331, 1.265], [8.349, 3.786, 4.225], [1.813, 2.056, 4.344]]}}, "structure_relaxed_by_dft": {"cubic_cell_side_angstrom": 10.754, "positions_angstrom": {"Li": [[0.664, 6.034, 7.853], [0.992, 9.012, 2.98], [0.216, 3.69, 2.301], [6.669, 6.906, 1.043], [4.71, 0.962, 10.069], [2.939, 3.355, 9.856], [3.9, 7.332, 2.319], [4.213, 5.787, 9.894], [1.61, 7.61, 5.094], [3.062, 2.109, 1.745], [7.622, 1.327, 8.328], [6.075, 3.555, 9.686]], "O": [[4.714, 5.14, 2.704], [6.654, 8.011, 7.677], [0.522, 0.684, 0.44], [7.326, 9.019, 3.788], [7.517, 5.634, 8.48], [3.055, 5.165, 6.593], [8.032, 10.093, 8.374], [5.348, 8.34, 1.704], [0.373, 6.96, 10.194], [0.088, 2.379, 9.324], [9.143, 7.104, 4.17], [7.399, 1.907, 1.53], [2.88, 9.93, 6.561], [0.439, 9.316, 7.335], [0.091, 7.557, 1.81], [0.3, 5.473, 3.553], [0.312, 6.477, 6.018], [9.524, 8.847, 10.345], [8.439, 7.804, 1.655], [2.161, 5.09, 9.441], [9.846, 4.691, 8.619], [0.368, 9.063, 4.704], [5.702, 1.941, 8.603], [1.619, 2.509, 2.8], [3.251, 2.79, 7.816], [4.531, 4.103, 0.087], [2.256, 9.647, 0.33], [8.825, 3.945, 2.692], [9.17, 4.71, 5.199], [9.519, 0.078, 5.928], [6.713, 4.104, 4.245], [8.885, 0.753, 10.149], [5.023, 6.027, 7.906], [0.374, 1.885, 5.082], [8.94, 8.478, 6.453], [4.737, 9.748, 4.694], [6.778, 4.373, 1.428], [7.083, 9.647, 0.008], [5.317, 3.721, 6.652], [3.01, 1.534, 10.721], [2.573, 8.451, 8.675], [5.17, 5.965, 5.214], [3.024, 7.135, 0.104], [8.904, 6.111, 10.751], [6.861, 10.146, 6.065], [5.894, 6.889, 10.119], [2.22, 7.341, 3.224], [7.997, 3.702, 10.244], [5.344, 0.258, 1.201], [4.6, 1.149, 6.243], [0.888, 3.755, 7.164], [1.842, 0.185, 8.836], [2.607, 3.072, 5.245], [6.8, 6.56, 3.219], [6.354, 0.686, 3.651], [8.515, 2.238, 4.727], [4.581, 9.394, 10.105], [9.737, 2.782, 0.918], [1.506, 5.418, 1.309], [2.694, 0.653, 4.386], [4.962, 2.564, 2.233], [9.411, 2.371, 7.162]], "Si": [[8.577, 5.08, 9.565], [4.782, 2.327, 7.341], [1.94, 0.386, 10.464], [10.13, 5.994, 4.844], [6.317, 6.74, 8.616], [6.053, 1.327, 2.202], [1.688, 6.095, 10.561], [2.409, 3.687, 6.709], [8.425, 9.944, 9.963], [6.34, 10.057, 4.519], [4.677, 5.224, 6.561], [8.004, 7.663, 3.198], [10.418, 3.282, 8.069], [9.67, 1.638, 5.685], [10.152, 1.662, 10.61], [1.095, 6.457, 2.523], [3.721, 0.012, 5.468], [5.195, 4.063, 1.535], [5.869, 5.431, 3.853], [9.783, 7.469, 0.501], [5.614, 9.462, 0.649], [3.144, 8.615, 10.191], [1.911, 9.676, 7.826], [7.629, 9.151, 7.097], [10.258, 9.357, 5.984], [8.145, 3.362, 1.243], [8.299, 3.765, 4.213], [1.79, 2.034, 4.287]]}}, "run_times": ["melt and quench on the learned potential PET-MAD-S 1.6 (with VASP's single points, to correct its pressure), 6 runs (96 to 102 atoms): 6,478 to 9,008 s each on 4 vCPUs (AMD EPYC).", "r²SCAN+rVV10 relaxation in VASP, 6 runs (96 to 102 atoms): 179 to 558 s each on 16 vCPUs (AMD EPYC, Intel Xeon).", "r²SCAN response to a field in VASP, 4 runs (96 to 102 atoms): 753 to 1,499 s each on 16 vCPUs (AMD EPYC, Intel Xeon).", "r²SCAN+rVV10 force constants in VASP, 4 runs (96 to 102 atoms): 387 to 514 s each on 16 vCPUs (AMD EPYC, Intel Xeon).", "r²SCAN+rVV10 elastic constants in VASP, 6 runs (96 to 102 atoms): 583 to 1,127 s each on 16 vCPUs (AMD EPYC, Intel Xeon).", "HSE06 levels in VASP, 4 runs (96 to 102 atoms): 134 to 450 s each on 16 vCPUs (AMD EPYC, Intel Xeon).", "r²SCAN optical spectrum in VASP, 4 runs (96 to 102 atoms): 313 to 894 s each on 16 vCPUs (AMD EPYC, Intel Xeon).", "r²SCAN response to a field in VASP (again, by damped steps, as the Born charges had missed their sum rule) (102 atoms): 2,359 s on 16 vCPUs (AMD EPYC)."]}